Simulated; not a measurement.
{"formula": "AgHfCl6", "space_group": "C2/m", "property": "relaxed structure and formation energy", "method": {"name": "r²SCAN+rVV10", "program": "dft", "known_error": "On crystals of molecules or chains in our tests, it missed measured formation enthalpies by 0.07 eV per atom and volumes by 3% on average. Its competing phases and elements may have used any of our builds. Put on one zero, their energies agreed within 0.13 meV per atom in nine of ten, but about one magnetic run in fifty ended in another state."}, "notes": ["The values with spin–orbit coupling rest on a further run, with no atom moved and the spins started along c. All the others leave it out.", "The hull is built from a list of measured and predicted phases of these elements, in the same method. Most of those were relaxed by a learned potential and then loosely by DFT, which in a few left the potential's cell as it was.", "In our tests the cohesive energies of 22 transition metals missed by 0.4 eV per atom on average, and a compound carries its elements' errors in proportion.", "A label such as Cl1 counts that element's sites, in the structure's order.", "The formation energy is relative to fcc Ag, hcp Hf and Cl₂ molecules.", "Our list of phases has no other structure of this formula, so none was compared.", "Its gap is called direct or indirect in the zone of the magnetic cell, which is twice as large as the crystal's primitive cell and folds its bands.", "Without a U, the gap in r²SCAN+rVV10 of a compound with moments on an open d shell can be several times too narrow.", "r²SCAN+rVV10 can choose the wrong magnetic order, or give one to a crystal that really has none."], "caution": "Some of these results are doubtful; see the notes after them.", "values": {"formation_energy_eV_per_atom": -1.512, "energy_above_hull_meV_per_atom": 59, "cohesive_energy_eV_per_atom": 3.73, "band_gap_eV": 0.56, "gap_is_direct": false, "least_direct_gap_eV": 0.62, "density_g_per_cm3": 3.79, "volume_Å3_per_atom": 27.35, "magnetic_order": "antiferromagnetic", "kind_of_order_is_decided_in_this_method": true, "net_moment_μB_per_formula_unit": 0.0, "formation_energy_with_spin_orbit_eV_per_atom": -1.511, "band_gap_with_spin_orbit_eV": 0.56, "dimensions_of_bonding": 1, "is_polar": false, "nearest_neighbours_Å": {"Hf–Cl": 2.39, "Ag–Cl": 2.48}, "neighbours": {"Ag": "6 Cl (4 at 2.48 and 2 at 3.15 Å)", "Hf": "6 Cl (2 at 2.39 and 4 at 2.49 Å) [HfCl₆ octahedron]", "Cl1": "1 Hf at 2.39 Å and 1 Ag at 3.15 Å (Hf–Cl–Ag 72°)", "Cl2": "1 Ag at 2.48 Å and 1 Hf at 2.49 Å (Ag–Cl–Hf 83°)"}, "shortest_distances_of_other_pairs_Å": {"Ag–Hf": 3.3}, "lowest_mixture_of_other_formulas": [{"formula": "HfCl4", "space_group": "P2/c", "share_of_atoms": 0.625, "formation_energy_eV_per_atom": -2.168, "structure_is_from": "the Materials Project"}, {"formula": "Ag3Cl5", "space_group": "C2/m", "share_of_atoms": 0.333, "formation_energy_eV_per_atom": -0.621, "structure_is_by_analogy": true}, {"formula": "Cl2", "space_group": "Cmce", "share_of_atoms": 0.042, "formation_energy_eV_per_atom": -0.207, "structure_is_from": "the Materials Project"}], "energy_above_that_mixture_meV_per_atom": 59}, "structure": {"cell": {"a": 9.974, "b": 7.142, "c": 6.595, "beta": 111.34}, "sites": [["Ag", "2a", 0, 0, 0], ["Hf", "2c", 0, 0, 0.5], ["Cl", "4i", 0.2335, 0, 0.4748], ["Cl", "8j", 0.0766, 0.2402, 0.7937]], "relaxed_in": "r²SCAN+rVV10", "before_relaxation": {"source": "a calculated one from the Alexandria database", "space_group": "C2/m", "cell": {"a": 8.681, "b": 9.847, "c": 6.678, "beta": 102.2}, "sites": [["Ag", "2a", 0, 0, 0], ["Hf", "2c", 0, 0, 0.5], ["Cl", "4i", 0.2562, 0, 0.416], ["Cl", "8j", 0.0878, 0.1743, 0.7731]]}}, "notes_on_the_results": {"notes": ["DFT reaches this structure both by itself and after a learned potential has taken the relaxation's first steps. No distortion of lower symmetry was looked for, except any that an order of spins or orbitals brings, so the crystal may be unstable against one.", "The crystal's relaxation moved far from the starting structure.", "Through its 6 Cl, Ag shares faces with 2 Hf. Through its 6 Cl, Hf shares faces with 2 Ag.", "The strongest bonds, judged by their lengths, form chains, and the shortest contact between those is Cl–Cl at 3.54 Å."]}, "run_times": {"relaxation_and_ground_state": ["The learned potential PET-MAD, first guess at the structure, which DFT may not use (8 atoms): 12 s on 4 vCPUs (AMD EPYC).", "r²SCAN+rVV10 single point, 9 runs (8 atoms): from 10 s (60 k-points, light settings) to 21 s (75 k-points, spin-polarised, light settings) on 4 vCPUs (Intel Xeon), summing to 2.4 min.", "r²SCAN+rVV10 single point, 13 runs (spin-polarised): from 7 s (8 atoms, 96 k-points, light settings) to 21 s (16 atoms, 50 k-points, light settings) on 16 vCPUs (Intel Xeon), summing to 2.8 min.", "r²SCAN+rVV10 relaxation, 8 runs (spin-polarised): from 5 s (8 atoms, 45 k-points, 2 steps) to 72 s (16 atoms, 90 k-points, 5 steps) on 16 vCPUs (Intel Xeon), summing to 3.4 min.", "r²SCAN+rVV10 single point with band energies, 3 runs (16 atoms, spin-polarised): from 24 s (32 k-points, bands at 14 k-points) to 61 s (90 k-points, bands at 191 k-points) on 16 vCPUs (Intel Xeon), summing to 2.1 min.", "r²SCAN+rVV10+SOC single point with band energies (16 atoms, 32 k-points, bands at 14 k-points): 70 s on 16 vCPUs (Intel Xeon).", "Together these used 2.7 vCPU-hours."]}}